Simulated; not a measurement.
{"formula": "Mg3Rh2Cu3", "space_group": "Pmmm", "property": "optical response and colour of a metal", "method": {"name": "r²SCAN", "program": "dft", "known_error": "In our tests on 21 metals, its reflectance near 633 nm missed the measured one by 4 percentage points in the median, but by 19 to 28 in copper, TiN and AuAl₂, and in an earlier test by 38 in VN."}, "notes": ["The spectrum is that of independent particles, without local fields or spin–orbit coupling. The free electrons' damping isn't calculated, but taken as 0.1 eV. The transitions between bands are smeared by 0.1 eV, and their lifetimes, which would smooth peaks and dips, are left out.", "A reflectance is a flat surface's at normal incidence, and the colour is that of its mirror reflection in daylight. They and ε are means over polarisations. The film is free-standing and has that mean ε, and the sunlight is AM1.5G. The sphere is far smaller than the wavelength, and a value for a range is a mean over photon energy.", "r²SCAN puts the filled d bands of Cu too high, so any transitions from them begin too low, in a true metal by some tenths of an eV.", "The lowest plasmon is taken as the first energy at which ε₁ rises through zero with an ε₂ under 2, or under 5 if that zero is sharp. The strongest peak of energy loss can lie far higher. Over 8 eV ε₁ often grazes zero, so the plasmon can be many eV wide, and another zero could have counted. Its energy hasn't been tested against measurement."], "values": {"unscreened_plasma_energy_of_free_electrons_eV": 4.86, "least_unscreened_plasma_energy_over_polarisations_eV": 3.39, "polarisation_of_plasmon_and_onset": "along a", "lowest_plasmon_eV": 11.91, "interband_onset_eV": null, "reflectance_percent": {"450 nm": 54, "550 nm": 56, "633 nm": 62, "650 nm": 63}, "permittivity_at_633_nm": {"ε1": -7.1, "ε2": 17}, "interband_ε2": {"0.5 eV": 58, "0.75 eV": 47, "1 eV": 33, "1.25 eV": 27, "1.5 eV": 24, "2 eV": 16, "3 eV": 11, "5 eV": 5.5}, "plasmonic_quality_−ε1/ε2_at_633_nm": 0.42, "colour_CIELAB": {"L*": 80, "a*": 2, "b*": 3, "C*": 4}, "sunlight_absorbed_by_an_opaque_piece_percent": 36, "daylight_through_a_10_nm_film_percent": 28, "width_of_hyperbolic_range_eV": 0.0, "absorption_of_a_small_sphere_in_water_um2_per_um3": {"400 to 700 nm": 20, "700 to 1350 nm": 4.7}, "mean_interband_ε2_from_800_to_2500_nm": 37}, "structure": {"cell": {"a": 4.109, "b": 4.214, "c": 6.466}, "sites": [["Mg", "1a", 0, 0, 0], ["Mg", "1c", 0, 0, 0.5], ["Mg", "1f", 0.5, 0.5, 0], ["Rh", "2s", 0.5, 0, 0.2552], ["Cu", "1h", 0.5, 0.5, 0.5], ["Cu", "2r", 0, 0.5, 0.2682]], "relaxed_in": "r²SCAN", "starting_structure": "a calculated one from the Alexandria database"}, "ground_state": {"method": "r²SCAN", "program": "dft", "energy_above_hull_meV_per_atom": 59, "magnetic_order": "none"}, "notes_on_the_results": {"notes": ["The free electrons' plasma energy is 4.86 eV (5.8 along a, 5.1 along b and 3.4 along c). The plasmon is given for light polarised along a, where the crystal conducts best. That polarisation's ε₁ first rises through zero at 7.21 eV, but with an ε₂ of 2.5 that is too damped to count as a plasmon. With such a loss a zero counts only if its width is under a fifth of its energy, and this one's width is 7.03 eV. The lowest zero that is sharp, or has little loss, is the plasmon at 11.91 eV.", "For light polarised along a, the ε₂ of the transitions between bands is already over 1 at 0.3 eV, the lowest energy that is looked at, so no onset is given. A clear window, in which it stays under 1 just above the plasmon, is looked for only where the plasmon lies under 5 eV.", "At 633 nm, depending on the polarisation, it reflects 67% along a, 59% along b and 60% along c, a contrast of 8 points.", "The absorption of a small sphere of it in water has no strong, clear peak between 0.5 and 5 eV, but rises to 96 μm² per μm³ by 5 eV. The sphere's plasmon needs ε₁ near −3.5 and a small ε₂.", "From 7.22 eV to 8 eV, the highest that is looked at, ε₁ is negative for one polarisation and positive for another, and that is the widest of several such stretches. But to count as hyperbolic it has to be larger in size than ε₂ in both, and no such range is 0.05 eV wide. Within that stretch it comes nearest at 7.44 eV, where ε is 0.12 + 2.7i along a, −0.25 + 2.9i along b and −0.21 + 2.8i along c."]}, "run_times": {"this_property": ["r²SCAN single point with independent-particle optics (8 atoms, 540 k-points, 270-point k-mesh for the optics, 109 bands, k·p interpolation between the k-points): 1.7 min on 4 vCPUs (AMD EPYC)."]}}